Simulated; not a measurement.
{"material": "amorphous Al₀.₆B₀.₄O₁.₅ on SiGe", "family": "amorphous insulators on silicon, germanium and other cubic channels", "design": {"channel": "SiGe", "host": "Al", "guest": "B", "share": 0.4, "nitrogen": 0}, "what": "one cell of amorphous Al₀.₆B₀.₄O₁.₅", "formula": "Al30B20O75", "method": "Quenched from the melt with the learned potential PET-MAD, which also gave the vibrations, and relaxed with its cell in r²SCAN (our DFT code). The gap with vibrations is from one snapshot, so its difference from the gap at rest is noisy. A gap is at Γ. It passes over one filled level for every 20 anions, and up to as many empty ones that are spread over fewer than ten atoms. The optical permittivity is from r²SCAN in VASP.", "check_against_measurements": {"summary": "This method failed its check, against internal photoemission from one group on 12 channels and photoemission from seven groups on silicon. Between channels, a change in the insulator's conduction edge over the channel's valence edge was 0.68 eV off (root mean square), where 0.5 was allowed and predicting no change gives 0.70. A change of insulator was 0.69 eV off for electrons, against 0.64, and 0.87 for holes, against 0.92. Without silica, both were about twice as far off as predicting no change. Against internal photoemission, the conduction edges of insulators other than silica lay 0.5 eV too low on silicon, on average, and 0.5 eV too high on germanium. Barriers for holes were 0.7 eV too high on average, and Al₂O₃'s and HfO₂'s on silicon 0.9 to 2.3 eV too high. Nine of the alloy channels weren't compared, SiGe among them. The channel's gap, which the barrier for electrons subtracts, is unchecked, as are the density, the permittivity and the bonds.", "properties": {}}, "caveats": ["By our own rule, a cell is partly crystallised if its cations' strongest Bragg peak is over half a perfect crystal's. Glassy ones have 0.15 to 0.4 of it, and some lie between.", "The hybrid's gaps of these glasses can miss those of real films by about 2 eV either way. Silica's is 9.9 eV against a measured 8.9 (Afanas'ev and Stesmans, 2000)."], "quench_ps": 13.8, "partly_crystallised": false, "density_g_cm3": 2.292, "optical_permittivity_zz": 2.283, "gap_ev": {"r2scan": 4.793, "hse06": 5.878, "dielectric_dependent_pbe0": 8.522, "dielectric_dependent_pbe0_with_vibrations": 8.593}, "cations": {"Al": {"anions_around": 4.367, "median_bond_angstrom": 1.802}, "B": {"anions_around": 2.95, "median_bond_angstrom": 1.367}}, "largest_force_left_ev_angstrom": 0.039, "structure_from_learned_potential": {"lattice_angstrom": [[11.77, 0.0, 0.0], [0.0, 11.77, 0.0], [0.0, 0.0, 11.77]], "sites_fractional": [["O", 0.7257, 0.4457, 0.0156], ["O", 0.2065, 0.5722, 0.826], ["O", 0.8813, 0.0874, 0.0414], ["O", 0.2944, 0.8618, 0.1427], ["Al", 0.6125, 0.4723, 0.2368], ["O", 0.6144, 0.9456, 0.7088], ["Al", 0.2172, 0.6637, 0.9555], ["O", 0.1428, 0.1567, 0.2982], ["Al", 0.0795, 0.357, 0.0698], ["O", 0.4954, 0.2716, 0.699], ["O", 0.9387, 0.3636, 0.3275], ["O", 0.3217, 0.9871, 0.9568], ["Al", 0.1011, 0.0977, 0.1633], ["O", 0.1507, 0.0928, 0.9436], ["Al", 0.9014, 0.4899, 0.2401], ["O", 0.3713, 0.374, 0.8266], ["Al", 0.1633, 0.6207, 0.253], ["Al", 0.4017, 0.8671, 0.013], ["Al", 0.2654, 0.4504, 0.8866], ["Al", 0.5331, 0.1856, 0.5871], ["B", 0.0001, 0.5302, 0.6146], ["B", 0.4888, 0.6406, 0.5917], ["B", 0.5154, 0.8688, 0.1799], ["Al", 0.3329, 0.8928, 0.8179], ["O", 0.0531, 0.54, 0.2989], ["Al", 0.6687, 0.7667, 0.0564], ["B", 0.853, 0.7354, 0.1908], ["O", 0.1181, 0.4107, 0.9339], ["Al", 0.1181, 0.0303, 0.8086], ["O", 0.2917, 0.5341, 0.0134], ["O", 0.478, 0.8832, 0.8757], ["Al", 0.2246, 0.2882, 0.299], ["O", 0.7492, 0.4426, 0.2938], ["O", 0.5199, 0.787, 0.0948], ["B", 0.4764, 0.8078, 0.3764], ["O", 0.4256, 0.0933, 0.3294], ["B", 0.8329, 0.7836, 0.6799], ["Al", 0.9869, 0.7987, 0.883], ["O", 0.8672, 0.7441, 0.7975], ["O", 0.2532, 0.0838, 0.5057], ["O", 0.9079, 0.5147, 0.8878], ["O", 0.756, 0.7935, 0.1694], ["B", 0.9283, 0.1881, 0.0271], ["Al", 0.8009, 0.3122, 0.3538], ["O", 0.5042, 0.5328, 0.3174], ["O", 0.0763, 0.9534, 0.4163], ["O", 0.443, 0.0556, 0.5919], ["O", 0.1765, 0.3626, 0.4126], ["O", 0.8942, 0.2723, 0.958], ["O", 0.6757, 0.1306, 0.5982], ["O", 0.7948, 0.7014, 0.6093], ["Al", 0.3432, 0.004, 0.2196], ["B", 0.6754, 0.2162, 0.1814], ["O", 0.5035, 0.2342, 0.4494], ["O", 0.6535, 0.1423, 0.0955], ["O", 0.1796, 0.7652, 0.2897], ["O", 0.8544, 0.6241, 0.2112], ["O", 0.625, 0.5765, 0.1296], ["O", 0.2495, 0.0823, 0.1202], ["B", 0.4367, 0.2096, 0.3602], ["O", 0.704, 0.5528, 0.7576], ["B", 0.2203, 0.7844, 0.1777], ["Al", 0.3007, 0.1043, 0.6465], ["B", 0.5034, 0.3158, 0.1146], ["O", 0.9558, 0.7945, 0.186], ["B", 0.563, 0.1503, 0.0178], ["O", 0.2559, 0.0062, 0.7478], ["O", 0.7577, 0.2079, 0.2573], ["Al", 0.0566, 0.5423, 0.8577], ["O", 0.7616, 0.0292, 0.8375], ["O", 0.7204, 0.6473, 0.9733], ["O", 0.473, 0.875, 0.4756], ["O", 0.923, 0.8747, 0.0026], ["O", 0.0501, 0.9631, 0.1422], ["O", 0.8603, 0.1293, 0.6305], ["O", 0.0424, 0.115, 0.7164], ["B", 0.2422, 0.0553, 0.0003], ["O", 0.3097, 0.5638, 0.2614], ["Al", 0.6067, 0.965, 0.864], ["Al", 0.7564, 0.0134, 0.6904], ["Al", 0.1162, 0.0915, 0.4379], ["B", 0.3187, 0.757, 0.5955], ["O", 0.5562, 0.0915, 0.9241], ["O", 0.3676, 0.8336, 0.6764], ["O", 0.8381, 0.8939, 0.6568], ["Al", 0.3191, 0.4655, 0.1407], ["B", 0.9832, 0.1383, 0.6229], ["O", 0.3025, 0.7801, 0.9228], ["Al", 0.8002, 0.6115, 0.8447], ["O", 0.9832, 0.4905, 0.5178], ["O", 0.3733, 0.6538, 0.5826], ["Al", 0.8117, 0.9812, 0.9679], ["O", 0.0613, 0.678, 0.9311], ["O", 0.3022, 0.9345, 0.3486], ["O", 0.0292, 0.2134, 0.0954], ["Al", 0.5103, 0.8749, 0.6297], ["B", 0.7757, 0.1851, 0.5661], ["O", 0.5408, 0.8528, 0.2908], ["Al", 0.0501, 0.426, 0.4011], ["O", 0.4781, 0.2292, 0.0456], ["O", 0.415, 0.7102, 0.361], ["B", 0.6891, 0.551, 0.0398], ["O", 0.3716, 0.2817, 0.2983], ["O", 0.5578, 0.7309, 0.6355], ["B", 0.39, 0.2955, 0.7422], ["O", 0.6884, 0.8909, 0.9748], ["Al", 0.672, 0.6205, 0.6351], ["O", 0.5994, 0.3137, 0.1874], ["O", 0.5561, 0.5536, 0.5632], ["O", 0.9551, 0.4358, 0.1063], ["Al", 0.1847, 0.8597, 0.409], ["O", 0.0709, 0.8944, 0.82], ["O", 0.0179, 0.567, 0.7113], ["Al", 0.8645, 0.4119, 0.9858], ["Al", 0.3824, 0.0114, 0.4531], ["O", 0.4682, 0.967, 0.1394], ["O", 0.7858, 0.2695, 0.4935], ["O", 0.2319, 0.7885, 0.5296], ["B", 0.9761, 0.8817, 0.1135], ["O", 0.2012, 0.3682, 0.1638], ["O", 0.1862, 0.6912, 0.1151], ["O", 0.2975, 0.2378, 0.7007], ["O", 0.4528, 0.4163, 0.1207], ["O", 0.0239, 0.1699, 0.5212], ["B", 0.4163, 0.6014, 0.3155]]}, "structure_after_r2scan": {"lattice_angstrom": [[11.845, -0.228, -0.444], [-0.228, 11.804, 0.133], [-0.444, 0.133, 11.553]], "sites_fractional": [["O", 0.7207, 0.4479, 0.0255], ["O", 0.1858, 0.5745, 0.8143], ["O", 0.8836, 0.0766, 0.0525], ["O", 0.3046, 0.8629, 0.1408], ["Al", 0.6244, 0.4801, 0.2362], ["O", 0.6076, 0.9414, 0.7113], ["Al", 0.2119, 0.6653, 0.9469], ["O", 0.1434, 0.1537, 0.2813], ["Al", 0.0778, 0.357, 0.0684], ["O", 0.4815, 0.2863, 0.7055], ["O", 0.9476, 0.3855, 0.3663], ["O", 0.3268, 0.9905, 0.9534], ["Al", 0.1122, 0.0935, 0.1404], ["O", 0.157, 0.0929, 0.9357], ["Al", 0.9185, 0.4909, 0.2478], ["O", 0.3542, 0.3856, 0.8203], ["Al", 0.1837, 0.6178, 0.2481], ["Al", 0.4052, 0.8705, 0.0153], ["Al", 0.2506, 0.4553, 0.8781], ["Al", 0.5266, 0.2005, 0.6006], ["B", 0.0413, 0.5309, 0.6221], ["B", 0.4559, 0.6285, 0.6054], ["B", 0.524, 0.8738, 0.1904], ["Al", 0.328, 0.8965, 0.8142], ["O", 0.0773, 0.5339, 0.2952], ["Al", 0.6658, 0.7558, 0.0657], ["B", 0.8662, 0.7324, 0.1907], ["O", 0.1057, 0.412, 0.9296], ["Al", 0.1162, 0.029, 0.7983], ["O", 0.2888, 0.5369, 0.0063], ["O", 0.4747, 0.8878, 0.8761], ["Al", 0.2321, 0.2811, 0.2918], ["O", 0.7616, 0.4537, 0.2987], ["O", 0.5239, 0.7916, 0.1057], ["B", 0.484, 0.8092, 0.3902], ["O", 0.4327, 0.0956, 0.3378], ["B", 0.8062, 0.7827, 0.6734], ["Al", 0.9801, 0.7967, 0.8745], ["O", 0.8558, 0.7372, 0.7881], ["O", 0.2444, 0.0816, 0.4967], ["O", 0.8968, 0.5126, 0.8992], ["O", 0.7664, 0.784, 0.1774], ["B", 0.9196, 0.1824, 0.0286], ["Al", 0.8092, 0.3281, 0.3745], ["O", 0.5243, 0.5408, 0.3154], ["O", 0.0706, 0.9485, 0.3893], ["O", 0.4338, 0.073, 0.5979], ["O", 0.1932, 0.3439, 0.4109], ["O", 0.8659, 0.2649, 0.9673], ["O", 0.6686, 0.1466, 0.6209], ["O", 0.7483, 0.7075, 0.6032], ["Al", 0.3544, 0.0041, 0.2209], ["B", 0.6827, 0.2276, 0.1931], ["O", 0.5088, 0.2472, 0.4555], ["O", 0.6609, 0.1521, 0.1069], ["O", 0.1918, 0.7621, 0.2829], ["O", 0.8766, 0.62, 0.1963], ["O", 0.63, 0.5877, 0.1244], ["O", 0.2634, 0.0852, 0.1158], ["B", 0.4439, 0.2136, 0.362], ["O", 0.6963, 0.534, 0.7537], ["B", 0.2284, 0.7847, 0.1709], ["Al", 0.2933, 0.1096, 0.641], ["B", 0.5102, 0.3196, 0.1091], ["O", 0.9659, 0.7999, 0.1919], ["B", 0.573, 0.1562, 0.019], ["O", 0.2491, 0.0056, 0.7396], ["O", 0.7675, 0.2236, 0.274], ["Al", 0.0388, 0.5391, 0.8559], ["O", 0.7637, 0.0251, 0.8406], ["O", 0.718, 0.6484, 0.9659], ["O", 0.4742, 0.8742, 0.4891], ["O", 0.9248, 0.8654, 0.9972], ["O", 0.0751, 0.9525, 0.1238], ["O", 0.8527, 0.1214, 0.6183], ["O", 0.0412, 0.1124, 0.6988], ["B", 0.2518, 0.0573, 0.9949], ["O", 0.3271, 0.5628, 0.2578], ["Al", 0.607, 0.9664, 0.8685], ["Al", 0.7478, 0.0124, 0.6906], ["Al", 0.1069, 0.0863, 0.4191], ["B", 0.2988, 0.7547, 0.596], ["O", 0.5676, 0.0932, 0.9267], ["O", 0.3563, 0.8319, 0.6759], ["O", 0.8199, 0.8937, 0.6529], ["Al", 0.3278, 0.4648, 0.1354], ["B", 0.9739, 0.1277, 0.6024], ["O", 0.2992, 0.7829, 0.9192], ["Al", 0.7912, 0.6049, 0.8422], ["O", 0.094, 0.5144, 0.5352], ["O", 0.343, 0.6486, 0.5889], ["Al", 0.8144, 0.969, 0.9731], ["O", 0.0556, 0.677, 0.923], ["O", 0.3033, 0.936, 0.3484], ["O", 0.0336, 0.2104, 0.0774], ["Al", 0.5036, 0.8539, 0.6455], ["B", 0.7664, 0.194, 0.5775], ["O", 0.5466, 0.858, 0.3064], ["Al", 0.0854, 0.43, 0.411], ["O", 0.4893, 0.2342, 0.035], ["O", 0.4303, 0.7052, 0.3737], ["B", 0.69, 0.5547, 0.0368], ["O", 0.3777, 0.2791, 0.2885], ["O", 0.5314, 0.7095, 0.6656], ["B", 0.3758, 0.3051, 0.7407], ["O", 0.6874, 0.884, 0.9809], ["Al", 0.6419, 0.6079, 0.6383], ["O", 0.6045, 0.3203, 0.1928], ["O", 0.5163, 0.5462, 0.566], ["O", 0.9561, 0.4205, 0.1175], ["Al", 0.1796, 0.8612, 0.3957], ["O", 0.0636, 0.8943, 0.8136], ["O", 0.9812, 0.5413, 0.7054], ["Al", 0.8527, 0.4057, 0.9953], ["Al", 0.3792, 0.016, 0.4598], ["O", 0.4776, 0.9713, 0.1456], ["O", 0.777, 0.2868, 0.5126], ["O", 0.2129, 0.7881, 0.5249], ["B", 0.9895, 0.8759, 0.1084], ["O", 0.2067, 0.3696, 0.1588], ["O", 0.1933, 0.6905, 0.107], ["O", 0.2843, 0.2402, 0.697], ["O", 0.4566, 0.4165, 0.111], ["O", 0.0059, 0.1513, 0.4952], ["B", 0.4345, 0.6024, 0.3183]]}, "run_times": ["r²SCAN and HSE06 on the channel's crystal in our DFT code (8 atoms): 40 s on 16 vCPUs (AMD EPYC).", "melt, quench and vibrations of the glass with PET-MAD, 6 runs (125 atoms): 1,230 to 2,895 s each on 4 vCPUs (AMD EPYC, Intel Xeon).", "r²SCAN relaxation of the glass in our DFT code, 6 runs (125 atoms): 151 to 278 s each on 16 vCPUs (AMD EPYC).", "levels of the glass in our DFT code, once with HSE06 and twice with dielectric-dependent PBE0, 6 runs (125 atoms): 172 to 465 s each on 16 vCPUs (AMD EPYC, Intel Xeon).", "melt and quench of the insulator on the channel with PET-MAD, 10 runs (254 atoms): 1,267 to 2,051 s each on 16 vCPUs (AMD EPYC).", "r²SCAN relaxation of the stack in our DFT code, 10 runs (254 atoms): 159 to 677 s each on 16 vCPUs (AMD EPYC, Intel Xeon)."]}